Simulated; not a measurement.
{"series": "Ions by the loss of Et from SiEt3X, in the gas", "what_changes": "the ligand X", "about": "These values are gathered from the members' own records, and the series may have further members that aren't given here. A pair of members is compared in the methods that have both. The methods disagree on it if two put it in opposite orders, each by more than any stated margin, and it's otherwise too close to tell if one is within that margin. Signs are counted likewise. A percentage is null where the mean size is within the margin. Agreement between methods doesn't show that they're right.", "quantities": [{"quantity": "the threshold at 0 K of dissociative attachment, with the electron on what is lost, in eV", "methods_and_checks": ["A threshold is the least energy that an electron has to bring for the parts at rest, with no barrier or resonance calculated, and a negative one means that the step gives out energy. Single points in PySCF, in a triple-zeta basis with diffuse functions (quadruple zeta for CCSD(T)), on ωB97X-D3(BJ) structures, with a shared spin–orbit shift and, unless the value is vertical, zero-point energy. A member may never have been made. Each ion has the lowest form that any start reached. Other isomers weren't searched for, and may lie lower. Thresholds of attachment aren't checked against measurements."], "members": [{"member": "e⁻ + SiHEt3 → SiHEt2 + C2H5⁻ (X = H)", "ωB97M-V": 4.02, "PBE0-D3(BJ)": 3.92, "r²SCAN-D4": 3.79, "B2GP-PLYP-D3(BJ)": 3.97, "CCSD(T)": 3.94}, {"member": "e⁻ + SiEt4 → SiEt3 + C2H5⁻ (X = Et)", "ωB97M-V": 4.09, "PBE0-D3(BJ)": 3.97, "r²SCAN-D4": 3.84, "B2GP-PLYP-D3(BJ)": 4.02, "CCSD(T)": 4.01}, {"member": "e⁻ + SiEt3Cl → SiEt2Cl + C2H5⁻ (X = Cl)", "ωB97M-V": 4.11, "PBE0-D3(BJ)": 4.0, "r²SCAN-D4": 3.87, "B2GP-PLYP-D3(BJ)": 4.05, "CCSD(T)": 4.04}], "agreement": {"margin": 0.05, "all methods": {"on_each_member's_sign": {"agree": 3, "disagree": 0}, "on_each_pair's_order": {"agree": 1, "disagree": 0, "too_close_to_tell": 2}}, "PBE0-D3(BJ) against ωB97M-V": {"on_each_member's_sign": {"agree": 3, "disagree": 0}, "on_each_pair's_order": {"agree": 1, "disagree": 0, "too_close_to_tell": 2}, "mean_difference": -0.11, "mean_absolute_difference_as_percent_of_the_mean_size": 2.7, "mean_absolute_difference_in_changes_between_members_as_percent_of_their_mean_size": 22.2}, "r²SCAN-D4 against ωB97M-V": {"on_each_member's_sign": {"agree": 3, "disagree": 0}, "on_each_pair's_order": {"agree": 1, "disagree": 0, "too_close_to_tell": 2}, "mean_difference": -0.24, "mean_absolute_difference_as_percent_of_the_mean_size": 5.9, "mean_absolute_difference_in_changes_between_members_as_percent_of_their_mean_size": 22.2}, "B2GP-PLYP-D3(BJ) against ωB97M-V": {"on_each_member's_sign": {"agree": 3, "disagree": 0}, "on_each_pair's_order": {"agree": 1, "disagree": 0, "too_close_to_tell": 2}, "mean_difference": -0.06, "mean_absolute_difference_as_percent_of_the_mean_size": 1.5, "mean_absolute_difference_in_changes_between_members_as_percent_of_their_mean_size": 22.2}, "CCSD(T) against ωB97M-V": {"on_each_member's_sign": {"agree": 3, "disagree": 0}, "on_each_pair's_order": {"agree": 2, "disagree": 0, "too_close_to_tell": 1}, "mean_difference": -0.0767, "mean_absolute_difference_as_percent_of_the_mean_size": 1.9, "mean_absolute_difference_in_changes_between_members_as_percent_of_their_mean_size": 11.1}}}, {"quantity": "the threshold at 0 K of dissociative ionisation, in eV", "methods_and_checks": ["A threshold is the least energy that an electron has to bring for the parts at rest, with no barrier or resonance calculated, and a negative one means that the step gives out energy. Single points in PySCF, in a triple-zeta basis with diffuse functions (quadruple zeta for CCSD(T)), on ωB97X-D3(BJ) structures, with a shared spin–orbit shift and, unless the value is vertical, zero-point energy. A member may never have been made. Each ion has the lowest form that any start reached. Other isomers weren't searched for, and may lie lower. The check that follows covers only the members that are marked as within it. On 16 measured thresholds of dissociative ionisation (of halomethanes, three hydrides and three carbonyls), ωB97M-V is off by a mean of 0.25 eV (2.1%), which passes the limit of 3% that was set beforehand, as do its trends."], "members": [{"member": "e⁻ + SiHEt3 → SiHEt2⁺ + C2H5 + 2 e⁻ (X = H)", "ωB97M-V": 10.12, "PBE0-D3(BJ)": 10.05, "r²SCAN-D4": 9.94, "B2GP-PLYP-D3(BJ)": 10.13, "CCSD(T)": 10.26}, {"member": "e⁻ + SiEt4 → SiEt3⁺ + C2H5 + 2 e⁻ (X = Et)", "ωB97M-V": 9.69, "PBE0-D3(BJ)": 9.59, "r²SCAN-D4": 9.47, "B2GP-PLYP-D3(BJ)": 9.64, "CCSD(T)": 9.83}, {"member": "e⁻ + SiEt3Cl → SiEt2Cl⁺ + C2H5 + 2 e⁻ (X = Cl)", "ωB97M-V": 10.26, "PBE0-D3(BJ)": 10.17, "r²SCAN-D4": 10.04, "B2GP-PLYP-D3(BJ)": 10.21, "CCSD(T)": 10.38}], "agreement": {"margin": 0.05, "all methods": {"on_each_member's_sign": {"agree": 3, "disagree": 0}, "on_each_pair's_order": {"agree": 3, "disagree": 0}}, "PBE0-D3(BJ) against ωB97M-V": {"on_each_member's_sign": {"agree": 3, "disagree": 0}, "on_each_pair's_order": {"agree": 3, "disagree": 0}, "mean_difference": -0.0867, "mean_absolute_difference_as_percent_of_the_mean_size": 0.9, "mean_absolute_difference_in_changes_between_members_as_percent_of_their_mean_size": 5.3}, "r²SCAN-D4 against ωB97M-V": {"on_each_member's_sign": {"agree": 3, "disagree": 0}, "on_each_pair's_order": {"agree": 3, "disagree": 0}, "mean_difference": -0.207, "mean_absolute_difference_as_percent_of_the_mean_size": 2.1, "mean_absolute_difference_in_changes_between_members_as_percent_of_their_mean_size": 7.0}, "B2GP-PLYP-D3(BJ) against ωB97M-V": {"on_each_member's_sign": {"agree": 3, "disagree": 0}, "on_each_pair's_order": {"agree": 3, "disagree": 0}, "mean_difference": -0.03, "mean_absolute_difference_as_percent_of_the_mean_size": 0.4, "mean_absolute_difference_in_changes_between_members_as_percent_of_their_mean_size": 10.5}, "CCSD(T) against ωB97M-V": {"on_each_member's_sign": {"agree": 3, "disagree": 0}, "on_each_pair's_order": {"agree": 3, "disagree": 0}, "mean_difference": 0.133, "mean_absolute_difference_as_percent_of_the_mean_size": 1.3, "mean_absolute_difference_in_changes_between_members_as_percent_of_their_mean_size": 3.5}}}, {"quantity": "the threshold at 0 K of dissociative attachment, with the electron on what remains, in eV", "methods_and_checks": ["A threshold is the least energy that an electron has to bring for the parts at rest, with no barrier or resonance calculated, and a negative one means that the step gives out energy. Single points in PySCF, in a triple-zeta basis with diffuse functions (quadruple zeta for CCSD(T)), on ωB97X-D3(BJ) structures, with a shared spin–orbit shift and, unless the value is vertical, zero-point energy. A member may never have been made. Each ion has the lowest form that any start reached. Other isomers weren't searched for, and may lie lower. Thresholds of attachment aren't checked against measurements."], "members": [{"member": "e⁻ + SiHEt3 → SiHEt2⁻ + C2H5 (X = H)", "ωB97M-V": 2.66, "PBE0-D3(BJ)": 2.62, "r²SCAN-D4": 2.46, "B2GP-PLYP-D3(BJ)": 2.69, "CCSD(T)": 2.63}, {"member": "e⁻ + SiEt4 → SiEt3⁻ + C2H5 (X = Et)", "ωB97M-V": 2.78, "PBE0-D3(BJ)": 2.73, "r²SCAN-D4": 2.56, "B2GP-PLYP-D3(BJ)": 2.78, "CCSD(T)": 2.73}, {"member": "e⁻ + SiEt3Cl → SiEt2Cl⁻ + C2H5 (X = Cl)", "ωB97M-V": 2.18, "PBE0-D3(BJ)": 2.16, "r²SCAN-D4": 2.01, "B2GP-PLYP-D3(BJ)": 2.19, "CCSD(T)": 2.17}], "agreement": {"margin": 0.05, "all methods": {"on_each_member's_sign": {"agree": 3, "disagree": 0}, "on_each_pair's_order": {"agree": 3, "disagree": 0}}, "PBE0-D3(BJ) against ωB97M-V": {"on_each_member's_sign": {"agree": 3, "disagree": 0}, "on_each_pair's_order": {"agree": 3, "disagree": 0}, "mean_difference": -0.0367, "mean_absolute_difference_as_percent_of_the_mean_size": 1.4, "mean_absolute_difference_in_changes_between_members_as_percent_of_their_mean_size": 5.0}, "r²SCAN-D4 against ωB97M-V": {"on_each_member's_sign": {"agree": 3, "disagree": 0}, "on_each_pair's_order": {"agree": 3, "disagree": 0}, "mean_difference": -0.197, "mean_absolute_difference_as_percent_of_the_mean_size": 7.7, "mean_absolute_difference_in_changes_between_members_as_percent_of_their_mean_size": 8.3}, "B2GP-PLYP-D3(BJ) against ωB97M-V": {"on_each_member's_sign": {"agree": 3, "disagree": 0}, "on_each_pair's_order": {"agree": 3, "disagree": 0}, "mean_difference": 0.0133, "mean_absolute_difference_as_percent_of_the_mean_size": 0.5, "mean_absolute_difference_in_changes_between_members_as_percent_of_their_mean_size": 5.0}, "CCSD(T) against ωB97M-V": {"on_each_member's_sign": {"agree": 3, "disagree": 0}, "on_each_pair's_order": {"agree": 3, "disagree": 0}, "mean_difference": -0.03, "mean_absolute_difference_as_percent_of_the_mean_size": 1.2, "mean_absolute_difference_in_changes_between_members_as_percent_of_their_mean_size": 6.7}}}]}